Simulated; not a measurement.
{"formula": "C10H21NO7Zn", "space_group": "P-1", "property": "band gap", "method": {"name": "HSE06, without phonons or spin–orbit coupling, but for the values that name the coupling", "program": "dft", "known_error": "In our tests on crystals of molecules or rare-gas atoms, HSE06's gap was 2 to 4.6 eV narrower than our G₀W₀'s and 3.8 narrower than one measured band gap, though 0.3 above one edge of absorption."}, "notes": ["HSE06's band edges were sought on its k-mesh, at points where the ground state's bands lie at or near their edges, and where its own levels pointed to a narrower gap. So a place that symmetry doesn't fix is usually taken from those bands, and is only rough.", "Coordinates of k are in the reciprocal axes of the conventional cell."], "values": {"band_gap_eV": 6.58, "gap_type": "indirect", "valence_top_at": "Γ", "conduction_bottom_at": "zone-boundary point k = (0.5, 0.5, 0)", "least_direct_gap_eV": 6.66, "least_direct_gap_at": "near k = (−0.3, 0.26, 0.15)", "band_gap_with_spin_orbit_eV": 6.58}, "structure": {"cell": {"a": 5.983, "b": 10.358, "c": 10.938, "alpha": 73.17, "beta": 77.8, "gamma": 84.89}, "sites": [["N", "2i", 0.0265, 0.168, 0.1636], ["H", "2i", 0.061, 0.4474, 0.6962], ["H", "2i", 0.1142, 0.5913, 0.4002], ["H", "2i", 0.0633, 0.9546, 0.1879], ["H", "2i", 0.0856, 0.6059, 0.0368], ["H", "2i", 0.1436, 0.9897, 0.6936], ["H", "2i", 0.1124, 0.6985, 0.2436], ["H", "2i", 0.1525, 0.1712, 0.8932], ["H", "2i", 0.1674, 0.9071, 0.4066], ["H", "2i", 0.1872, 0.8446, 0.9674], ["H", "2i", 0.2395, 0.3129, 0.0246], ["H", "2i", 0.2718, 0.0266, -0.0057], ["H", "2i", 0.3014, 0.5282, 0.8238], ["H", "2i", 0.2332, 0.2636, 0.5404], ["H", "2i", 0.3246, 0.8308, 0.8106], ["H", "2i", 0.3292, 0.1289, 0.4074], ["H", "2i", 0.3761, 0.0007, 0.2789], ["H", "2i", 0.3797, 0.617, 0.9627], ["H", "2i", 0.3821, 0.1758, 0.1161], ["H", "2i", 0.4206, 0.2461, 0.6506], ["H", "2i", 0.3836, 0.405, 0.5416], ["H", "2i", 0.4888, 0.7387, 0.1594], ["Zn", "2i", 0.0047, 0.2847, 0.2937], ["C", "2i", 0.0274, 0.027, 0.2458], ["C", "2i", 0.1021, 0.593, 0.3012], ["C", "2i", 0.1826, 0.7958, 0.8916], ["C", "2i", 0.2009, 0.0041, 0.3336], ["C", "2i", 0.206, 0.6438, 0.9452], ["C", "2i", 0.2393, 0.2033, 0.0652], ["C", "2i", 0.2812, 0.136, 0.9549], ["C", "2i", 0.3026, 0.5124, 0.2502], ["C", "2i", 0.4071, 0.7392, 0.5427], ["C", "2i", 0.3934, 0.2969, 0.5519], ["O", "2i", 0.1607, 0.5809, 0.8532], ["O", "2i", 0.1741, 0.1098, 0.3959], ["O", "2i", 0.2246, 0.6732, 0.5655], ["O", "2i", 0.2811, 0.3918, 0.2507], ["O", "2i", 0.4191, 0.8323, 0.5924], ["O", "2i", 0.5045, 0.1627, 0.8793], ["O", "2i", 0.4941, 0.568, 0.2101]], "relaxed_in": "r²SCAN+rVV10", "starting_structure": "a measured one from the Crystallography Open Database"}, "ground_state": {"method": "r²SCAN+rVV10", "program": "dft", "energy_above_hull_meV_per_atom": 129, "band_gap_eV": 5.28, "magnetic_order": "none"}, "notes_on_the_results": {"notes": ["Spin–orbit coupling doesn't change the gap in r²SCAN on this structure, and so is taken not to change HSE06's.", "The remaining notes are on the crystal's structure and ground state.", "Its volume ends 7% smaller than in the measured structure from which it began. The calculation leaves out thermal and zero-point expansion."]}, "run_times": {"this_property": ["HSE06 single point with band energies (80 atoms, 12 k-points, bands at 5 k-points): 44 s on 32 vCPUs (Intel Xeon).", "r²SCAN single point, 2 runs (80 atoms): 21 s (16 k-points) and 31 s (72 k-points) on 16 vCPUs (Intel Xeon).", "r²SCAN single point with band energies, 3 runs (80 atoms, 16 k-points): from 16 s (bands at 15 k-points) to 61 s (bands at 44 k-points) on 16 vCPUs, summing to 2.2 min.", "r²SCAN+SOC single point with band energies (80 atoms, 16 k-points, with a search for the band edges over many further k-points): 48 s on 16 vCPUs (Intel Xeon).", "Together these used 86 vCPU-minutes.", "Of these, the runs added for a study of the band edges with spin–orbit coupling (methods run: r²SCAN, r²SCAN+SOC) used 62 vCPU-minutes.", "A calculation may also rest on runs that weren't added for it."]}}